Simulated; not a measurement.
{"material": "amorphous SiO₂/largely crystalline HfO₂ with an oxide layer of 75% B and 25% Lu", "family": "dipole layers between amorphous silica and largely crystalline hafnia", "design": {"dopant": "Lu", "codopant": "B", "share": 75}, "added_cations_1e14_per_cm2": {"B": 5.44, "Lu": 1.81}, "method": "Learned potentials made this structure. NEP89 quenched the two films, and PET-MAD relaxed them, and then, with every mass set to 25 u, melted the middle of the stack at 5000 K, held it at 3200 K for 4.5 ps, cooled it to 1400 K in 9 ps and then to 100 K, and relaxed it. r²SCAN at 500 eV (PAW, Γ point, dipole correction) then relaxed it for up to 12 steps, towards 0.12 eV/Å. Atoms tagged 0 stayed where the potentials put them, and those tagged 2 moved as one body. The undoped stacks' and crystalline oxides' values were calculated beforehand in the DFT code, with the same PAW files. A threshold shift is the vacuum step of a blank, which is the same stack with a layer of HfO₂, less this stack's.", "check_against_measurements": "This method missed its check: for six elements, differences between mean shifts were 0.32 V off, where 0.25 was allowed and predicting no change gives 0.44. That supports a large change's direction, and not its size. The other quantities are unchecked. No measured shift was compared for B. No measured shift was compared for Lu.", "limits": "There is no silicon channel, gate metal or fixed charge, and the layer was put at the interface by hand. The potentials have no explicit long-range electrostatics. PET-MAD's energies favour large dipoles more than r²SCAN's do, so it probably exaggerates differences between layers. The slab's free faces can set its gap. The melt's height is fixed by an assumed volume for each oxide, which the added thickness mostly repeats.", "note": "This is one small glass. Its step scatters from glass to glass by 0.6 to 1.2 V, depending on the layer, so only the mean of many is a prediction. A state's shares are as the DFT code divides it among the atoms, and another division would give other shares.", "zero_of_the_shifts": "The blank only adds HfO₂ to HfO₂, which should shift nothing, yet its vacuum step lies 0.26 ± 0.05 V from that of the stack with no layer, for an unknown cause. So the zero of these shifts is unsure by about that much, and those from the blank were mostly more negative than the measured ones. This layer's mean shift is negative from the blank and positive from the stack with no layer, so the calculation doesn't show which way it moves a threshold.", "threshold_shift_of_all_cells_V": {"mean": -0.133, "standard_error": 0.079, "cells": 128, "mean_from_the_stack_with_no_layer": 0.132}, "r2SCAN": {"vacuum_step_hafnia_less_silica_eV": -1.1, "slab_gap_eV": 3.576, "highest_filled_state_shares": {"O": 0.96, "Si": 0.0, "Hf": 0.04, "B": 0.0, "Lu": 0.0}, "lowest_empty_state_shares": {"O": 0.36, "Si": 0.0, "Hf": 0.63, "B": 0.01, "Lu": 0.0}, "threshold_shift_V": 0.216, "largest_force_left_eV_per_angstrom": 0.109, "dopants": {"B": {"effective_coordination_number": 3.11, "oxygen_bond_angstrom": 1.388, "share_of_its_oxygens_on_Si": 0.11, "share_of_its_oxygens_on_Hf": 0.79}, "Lu": {"effective_coordination_number": 4.21, "oxygen_bond_angstrom": 2.134, "share_of_its_oxygens_on_Si": 0.25, "share_of_its_oxygens_on_Hf": 0.5}}, "Si_O_Si_bridges": 46, "oxygens_on_one_Si": 4, "O_O_bonds": 0}, "structure_from_the_learned_potentials": {"cell_angstrom": [10.5, 10.5, 29.0], "elements": "O Si O O O O Si O O O Si O O Si O O Si Si Si O O Si O O O Si Si O Si O O O Si O O Si Si O O Si O Si O Si O O O O Si Si O O Si O O Si O O Si O O O O O O O Si O O O Si O O O Hf O O O O O Hf O O Hf O O Hf O O O Hf O O O Hf O O O Hf O Hf O O O O O O O O O O O Hf O O Hf Hf Hf O O Hf O O Hf Hf Hf Hf Hf Hf Hf O O O Hf Hf Hf O O O O O O Hf O B O O O B B B O O B B O O O O Lu O O O Lu", "tags": "01001000101100110111010010110011010010011000100000010010000101110110111111221222111211221221211221211122211212222211212222212122211111112111121211111111111111111111", "positions_angstrom": [[7.891, 5.193, 6.47], [9.329, 1.801, 10.518], [6.822, 0.282, 8.199], [1.609, 0.13, 8.15], [1.935, 1.425, 10.399], [0.536, 1.276, 6.028], [8.693, 3.921, 7.134], [8.406, 7.182, 8.171], [0.697, 9.102, 19.159], [0.491, 7.145, 8.063], [8.931, 4.596, 10.256], [7.817, 1.785, 9.999], [2.058, 3.404, 5.52], [9.74, 7.282, 9.11], [9.664, 6.061, 10.244], [7.052, 8.844, 10.0], [4.563, 2.6, 8.408], [1.819, 9.589, 13.036], [3.306, 4.892, 11.777], [7.427, 4.516, 10.846], [5.439, 8.671, 7.903], [9.656, 9.406, 11.471], [3.94, 5.146, 5.381], [1.858, 6.798, 5.79], [2.952, 5.483, 10.292], [4.308, 0.776, 6.08], [6.142, 5.483, 10.961], [0.429, 9.086, 12.376], [6.03, 9.64, 9.053], [7.02, 7.79, 5.997], [5.528, 8.893, 12.112], [4.274, 1.238, 11.961], [7.302, 1.797, 8.466], [9.829, 8.663, 10.009], [4.41, 7.724, 5.635], [0.564, 7.515, 6.467], [6.94, 8.357, 11.549], [9.622, 7.086, 5.839], [4.414, 2.258, 5.331], [3.269, 2.074, 11.085], [9.576, 0.565, 11.529], [1.221, 1.483, 8.952], [6.127, 2.892, 8.506], [3.434, 6.524, 6.117], [2.803, 3.347, 12.01], [3.928, 3.719, 7.454], [5.436, 10.142, 5.722], [4.317, 1.161, 7.671], [8.194, 6.815, 6.591], [3.628, 3.622, 5.865], [8.135, 2.38, 7.182], [1.932, 0.687, 13.285], [0.884, 2.815, 6.449], [3.536, 6.479, 7.727], [10.14, 1.46, 9.174], [1.424, 10.497, 6.528], [8.848, 4.271, 8.695], [2.868, 0.084, 5.792], [5.616, 8.594, 6.286], [9.692, 3.328, 11.015], [0.703, 9.109, 6.209], [4.946, 4.926, 11.919], [2.599, 5.586, 13.064], [4.791, 10.157, 9.973], [10.112, 3.799, 6.361], [3.986, 2.793, 9.852], [3.941, 6.393, 9.316], [1.507, 2.741, 7.965], [5.454, 5.776, 9.506], [6.846, 6.765, 11.642], [4.265, 9.07, 11.09], [3.976, 7.797, 10.113], [8.234, 1.822, 17.589], [6.206, 5.884, 19.915], [9.992, 0.722, 22.14], [8.244, 10.105, 21.853], [8.309, 8.882, 12.229], [6.492, 9.783, 23.664], [8.243, 7.382, 21.66], [8.239, 2.132, 21.653], [9.645, 3.586, 17.06], [7.486, 7.198, 18.16], [4.572, 10.142, 14.488], [4.741, 8.636, 23.242], [9.733, 6.235, 19.727], [10.04, 0.68, 19.848], [1.24, 8.638, 23.245], [1.24, 4.859, 21.855], [9.583, 2.18, 15.582], [4.741, 10.106, 21.85], [8.24, 3.383, 23.239], [0.685, 8.177, 16.484], [8.242, 4.857, 21.853], [5.811, 0.828, 17.699], [5.549, 7.527, 18.506], [2.992, 2.09, 23.609], [2.996, 7.342, 23.618], [5.265, 9.49, 19.023], [6.491, 5.971, 22.144], [4.262, 5.803, 18.134], [5.452, 9.847, 16.111], [1.106, 4.03, 14.19], [4.739, 4.858, 21.854], [6.488, 7.343, 23.612], [6.49, 2.091, 23.607], [2.895, 3.43, 19.387], [7.678, 4.309, 17.183], [4.737, 7.383, 21.658], [9.794, 3.296, 19.154], [4.739, 2.132, 21.653], [9.988, 2.089, 23.612], [1.24, 10.107, 21.852], [2.991, 0.722, 22.138], [1.238, 7.385, 21.663], [0.164, 10.223, 15.354], [8.026, 5.528, 18.927], [8.242, 8.635, 23.244], [4.755, 4.306, 19.695], [2.99, 9.784, 23.665], [1.238, 2.134, 21.655], [4.74, 3.383, 23.239], [9.993, 9.782, 23.668], [9.988, 7.34, 23.621], [0.208, 7.055, 18.092], [9.99, 5.973, 22.147], [1.348, 2.297, 19.4], [1.239, 3.385, 23.241], [6.493, 0.72, 22.137], [2.99, 5.973, 22.146], [8.189, 2.114, 19.613], [3.26, 5.774, 20.14], [9.226, 9.771, 18.094], [3.311, 7.848, 18.96], [2.882, 4.38, 17.171], [6.34, 2.734, 16.932], [2.638, 9.725, 18.824], [6.49, 4.531, 23.667], [2.759, 0.76, 20.005], [5.304, 7.99, 16.651], [6.768, 3.477, 19.473], [6.694, 0.696, 19.911], [9.99, 4.53, 23.669], [8.998, 0.275, 16.364], [2.989, 4.531, 23.669], [10.14, 10.007, 19.056], [1.831, 8.782, 14.471], [2.936, 4.939, 15.334], [5.753, 2.287, 15.196], [2.496, 0.877, 16.781], [0.892, 9.02, 15.437], [5.924, 0.175, 18.911], [2.954, 9.19, 11.987], [1.514, 0.884, 17.795], [2.164, 4.868, 14.175], [3.098, 6.445, 18.927], [2.593, 1.768, 15.767], [4.662, 3.448, 17.676], [1.923, 6.028, 18.15], [1.153, 3.398, 17.438], [0.842, 2.008, 14.449], [7.394, 10.068, 15.662], [9.812, 5.595, 17.17], [3.376, 10.328, 17.009], [4.145, 1.519, 13.986]]}, "structure_after_r2SCAN": {"cell_angstrom": [10.5, 10.5, 29.0], "elements": "O Si O O O O Si O O O Si O O Si O O Si Si Si O O Si O O O Si Si O Si O O O Si O O Si Si O O Si O Si O Si O O O O Si Si O O Si O O Si O O Si O O O O O O O Si O O O Si O O O Hf O O O O O Hf O O Hf O O Hf O O O Hf O O O Hf O O O Hf O Hf O O O O O O O O O O O Hf O O Hf Hf Hf O O Hf O O Hf Hf Hf Hf Hf Hf Hf O O O Hf Hf Hf O O O O O O Hf O B O O O B B B O O B B O O O O Lu O O O Lu", "tags": "01001000101100110111010010110011010010011000100000010010000101110110111111221222111211221221211221211122211212222211212222212122211111112111121211111111111111111111", "positions_angstrom": [[7.891, 5.193, 6.47], [9.317, 1.81, 10.51], [6.822, 0.282, 8.199], [1.609, 0.13, 8.15], [1.923, 1.46, 10.401], [0.536, 1.276, 6.028], [8.693, 3.921, 7.134], [8.406, 7.182, 8.171], [0.512, 9.525, 19.178], [0.491, 7.145, 8.063], [8.92, 4.609, 10.253], [7.807, 1.797, 9.998], [2.058, 3.404, 5.52], [9.74, 7.282, 9.11], [9.663, 6.066, 10.244], [7.04, 8.841, 10.008], [4.563, 2.6, 8.408], [1.765, 9.756, 13.042], [3.296, 4.942, 11.758], [7.41, 4.538, 10.829], [5.439, 8.671, 7.903], [9.642, 9.42, 11.463], [3.94, 5.146, 5.381], [1.858, 6.798, 5.79], [2.944, 5.486, 10.26], [4.308, 0.776, 6.08], [6.137, 5.518, 10.963], [0.43, 9.139, 12.352], [6.03, 9.64, 9.053], [7.02, 7.79, 5.997], [5.504, 8.894, 12.12], [4.253, 1.288, 11.965], [7.302, 1.797, 8.466], [9.814, 8.669, 10.004], [4.41, 7.724, 5.635], [0.564, 7.515, 6.467], [6.923, 8.37, 11.56], [9.622, 7.086, 5.839], [4.414, 2.258, 5.331], [3.255, 2.113, 11.076], [9.54, 0.581, 11.529], [1.221, 1.483, 8.952], [6.127, 2.892, 8.506], [3.434, 6.524, 6.117], [2.81, 3.392, 12.024], [3.928, 3.719, 7.454], [5.436, 10.142, 5.722], [4.317, 1.161, 7.671], [8.194, 6.815, 6.591], [3.628, 3.622, 5.865], [8.135, 2.38, 7.182], [1.794, 0.871, 13.213], [0.884, 2.815, 6.449], [3.536, 6.479, 7.727], [10.137, 1.464, 9.176], [1.424, 10.497, 6.528], [8.848, 4.271, 8.695], [2.868, 0.084, 5.792], [5.616, 8.594, 6.286], [9.672, 3.334, 11.024], [0.703, 9.109, 6.209], [4.933, 4.962, 11.912], [2.593, 5.702, 13.0], [4.791, 10.162, 9.977], [10.112, 3.799, 6.361], [3.975, 2.821, 9.844], [3.924, 6.437, 9.32], [1.507, 2.741, 7.965], [5.451, 5.86, 9.52], [6.85, 6.779, 11.672], [4.229, 9.112, 11.119], [3.889, 7.831, 10.153], [7.998, 2.21, 17.595], [5.95, 6.257, 19.942], [9.719, 1.154, 22.165], [7.971, 10.538, 21.878], [8.298, 8.898, 12.227], [6.219, 10.216, 23.69], [7.97, 7.814, 21.686], [7.967, 2.565, 21.678], [9.384, 3.967, 17.078], [7.185, 7.664, 18.251], [4.369, 10.426, 14.489], [4.468, 9.069, 23.267], [9.46, 6.677, 19.776], [9.815, 1.084, 19.87], [0.968, 9.07, 23.27], [0.967, 5.292, 21.88], [9.42, 2.54, 15.601], [4.468, 10.539, 21.875], [7.968, 3.816, 23.264], [0.447, 8.536, 16.511], [7.969, 5.29, 21.878], [5.549, 1.216, 17.758], [5.235, 7.943, 18.64], [2.72, 2.523, 23.634], [2.723, 7.775, 23.643], [4.815, 9.961, 19.125], [6.218, 6.403, 22.169], [3.998, 6.22, 18.168], [5.226, 10.253, 16.137], [0.967, 4.228, 14.016], [4.466, 5.291, 21.879], [6.215, 7.775, 23.638], [6.217, 2.524, 23.632], [2.639, 3.825, 19.391], [7.413, 4.692, 17.18], [4.464, 7.816, 21.683], [9.518, 3.679, 19.172], [4.466, 2.565, 21.678], [9.715, 2.522, 23.637], [0.968, 10.54, 21.877], [2.718, 1.154, 22.163], [0.965, 7.818, 21.688], [-0.071, 10.53, 15.3], [7.787, 5.974, 18.899], [7.97, 9.068, 23.269], [4.49, 4.692, 19.729], [2.717, 10.216, 23.69], [0.965, 2.567, 21.68], [4.467, 3.816, 23.264], [9.72, 10.215, 23.694], [9.716, 7.773, 23.646], [-0.022, 7.487, 18.162], [9.718, 6.406, 22.172], [1.082, 2.7, 19.406], [0.966, 3.818, 23.266], [6.22, 1.153, 22.162], [2.717, 6.406, 22.171], [7.92, 2.489, 19.63], [2.99, 6.17, 20.169], [9.047, 10.185, 18.1], [2.991, 8.236, 18.979], [2.613, 4.788, 17.203], [6.072, 3.114, 16.977], [2.489, 10.162, 18.829], [6.217, 4.964, 23.692], [2.485, 1.187, 20.032], [5.043, 8.443, 16.795], [6.47, 3.808, 19.452], [6.418, 1.055, 19.952], [9.718, 4.963, 23.694], [8.796, 0.657, 16.375], [2.716, 4.964, 23.694], [9.953, 10.415, 19.078], [1.679, 9.075, 14.539], [2.602, 5.276, 15.348], [5.463, 2.558, 15.272], [2.232, 1.257, 16.737], [0.683, 9.345, 15.442], [5.59, 0.587, 18.979], [2.95, 9.313, 12.048], [1.294, 1.278, 17.79], [2.008, 5.079, 14.104], [2.819, 6.83, 18.952], [2.274, 2.084, 15.672], [4.4, 3.872, 17.668], [1.649, 6.401, 18.182], [0.89, 3.8, 17.465], [0.57, 2.227, 14.286], [7.178, 10.464, 15.714], [9.51, 6.008, 17.292], [3.156, 10.749, 16.976], [3.921, 1.8, 13.945]]}, "run_times": ["melt and quench of 2 cells with the learned potential PET-MAD, 64 runs (164 atoms): 1,990 to 3,538 s each on 4 vCPUs (AMD EPYC, Intel Xeon).", "r²SCAN relaxation, 128 runs (164 atoms): 103 to 1,039 s each on 16 vCPUs (AMD EPYC, Intel Xeon).", "HSE06 single point, 4 runs (164 atoms): 439 to 869 s each on 16 vCPUs (AMD EPYC, Intel Xeon)."]}